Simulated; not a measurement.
{"material": "Ni13Ga9", "space_group": "C2/m (12)", "method": "Plane-wave PAW DFT in our DFT code, on a perfect, fully ordered crystal, which may really be disordered, or stable only at another pressure or temperature. The main method, r²SCAN, relaxed it at 0 K within its space group, and searched its primitive cell for a lower electronic or magnetic state. Its Fermi surface is in r²SCAN, PBEsol, LAK (the meta-GGA of Lebeda, Aschebrock and Kümmel), HSE06 and r²SCAN with spin–orbit coupling, all from that structure and any moments, with no further search. Spin–orbit coupling is left out unless it's named. The interpolated bands were cut into sheets at a row of energies, for a thermal mean at 295 K, and Chambers's formula was summed over the electrons' semiclassical orbits on them, without magnetic breakdown. Except in any section on phonons, the scattering isn't calculated. Every state is assumed to have either the same mean free path λ or the same relaxation time, whose size then cancels from the weak-field Hall coefficient. In r²SCAN, PBEsol, LAK, HSE06 and r²SCAN with spin–orbit coupling the sheets are the program's coarser ones, since the run with the usual ones failed. The Hall tensors for assumed scattering in r²SCAN, PBEsol, LAK, HSE06 and r²SCAN with spin–orbit coupling, at 295 K, and any bands' parts of them, come instead from further runs, in which our own code summed the weak-field limit of Chambers's formula over the sheets' triangles, with no orbits. Those sheets were cut at the usual accuracy.", "definitions": "The Hall tensor R is that of E = (R B) × J, and is negative for electrons. Its mean is a third of its trace. The Hall density is 1/|eR|, from that mean, and counts the carriers only for a single round pocket. ρλ is the resistivity times an equal path, and its mean is that of the mean conductivity. The Hall mobility is the size of the mean R over the mean resistivity, so in an anisotropic metal it mixes directions. It's left out where the anisotropy is extreme, or puts it above the mobility for every choice of axes. The ballistic conductance is per area of the named plane. x lies along a, y in the plane of a and b, and z at right angles to both.", "tests": "Our tests, as shares of a Hall tensor's largest component (or of 0.5e-10 m³/C, if that is more), for assumed scattering: in the main method, finer meshes and sheets moved about 4,000 metals' tensors at 0 K by a median 0.3%, about one in 100 by over 10%, and the worst by 56%. Our own sum over the triangles stands in for the orbits where the usual sheets failed, where ρλ differs over tenfold between directions, or where the tensors at 0 and 295 K lie very far apart. In PBEsol, VASP with BoltzTraP2 repeated 131 cells of up to 8 atoms within a median 2.5% for equal paths and 5% for equal times, though a tenth were over about 20% off, and the worst 73%. The finer settings moved the mean transverse magnetoresistance at 100 T nm by a median 0.3% of itself and up to 20%, where it's over 0.001%. HSE06's k-mesh is twice as coarse as the others', and neither it nor the phonons' meshes were tested.", "lab_check": "Our Hall coefficients missed their lab check, which was fixed beforehand for equal paths. In 15 nonmagnetic compounds at room temperature, two of them silicides and none an aluminide, the main method's differed from the measured ones by a median 59%, with one sign wrong, and 5 of 14 elements' signs were wrong too. For equal times the compounds' differed by 57%, with no sign wrong. With the phonons' own scattering they differed by 39%, with no sign wrong, in the 14 that gave a value. Most of the measurements are of films or were read off figures, and three doubtful ones were left out. Other studies of three of our worst misses, which we looked for only afterwards, differ from those used by up to tenfold and lie nearer to ours, so these figures may overstate our errors up to twofold.", "series": ["The Ga–Ni system: Hall coefficients"], "doubts": ["Some of these results are doubtful; see the notes after them."], "with_the_phonons'_scattering": "Its phonons weren't calculated, so its stability is unchecked too.", "Hall_coefficient_at_295_K_for_assumed_scattering_1e-10_m3_C": {"r²SCAN": {"equal_mean_free_paths": {"xx": -0.968, "xz": -0.246, "yy": -0.929, "zx": -0.509, "zz": 0.673, "mean": -0.408}, "equal_relaxation_times": {"xx": -0.362, "xz": -0.102, "yy": -0.137, "zx": -0.194, "zz": 0.565, "mean": 0.022}}, "PBEsol": {"equal_mean_free_paths": {"xx": -1.02, "xz": -0.184, "yy": -0.904, "zx": -0.39, "zz": 0.962, "mean": -0.322}, "equal_relaxation_times": {"xx": -0.557, "xz": -0.087, "yy": -0.108, "zx": -0.154, "zz": 0.543, "mean": -0.041}}, "LAK": {"equal_mean_free_paths": {"xx": -0.885, "xz": -0.303, "yy": -0.89, "zx": -0.646, "zz": 0.452, "mean": -0.441}, "equal_relaxation_times": {"xx": -0.151, "xz": -0.088, "yy": -0.242, "zx": -0.169, "zz": 0.844, "mean": 0.151}}, "HSE06": {"equal_mean_free_paths": {"xx": -0.594, "xz": 0.185, "yy": -1.13, "zx": 0.237, "zz": 0.919, "mean": -0.268}, "equal_relaxation_times": {"xx": -0.063, "xz": 0.236, "yy": -0.381, "zx": 0.441, "zz": 0.383, "mean": -0.02}}, "r²SCAN with spin–orbit coupling": {"equal_mean_free_paths": {"xx": -0.887, "xz": -0.246, "yy": -0.892, "zx": -0.523, "zz": 0.56, "mean": -0.406}, "equal_relaxation_times": {"xx": -0.396, "xz": -0.06, "yy": -0.221, "zx": -0.111, "zz": 0.641, "mean": 0.008}}}, "its_mean_for_equal_paths": {"sign": "All 5 methods with a value have it negative, though they share that assumption.", "range_across_methods_1e-10_m3_C": 0.173, "as_percent_of_their_mean_size": 47.0, "equal_times_give_the_opposite_sign_in": ["LAK"]}, "from_that_mean": {"r²SCAN": {"sign": "as of electrons", "Hall_density_1e22_per_cm3": 15.3, "Hall_density_per_atom": 1.83, "Hall_mobility_for_each_nm_of_path_cm2_V_s": 0.242}, "PBEsol": {"sign": "as of electrons", "Hall_density_1e22_per_cm3": 19.4, "Hall_density_per_atom": 2.32, "Hall_mobility_for_each_nm_of_path_cm2_V_s": 0.197}, "HSE06": {"sign": "as of electrons", "Hall_density_1e22_per_cm3": 23.3, "Hall_density_per_atom": 2.78, "Hall_mobility_for_each_nm_of_path_cm2_V_s": 0.159}, "r²SCAN with spin–orbit coupling": {"sign": "as of electrons", "Hall_density_1e22_per_cm3": 15.4, "Hall_density_per_atom": 1.83, "Hall_mobility_for_each_nm_of_path_cm2_V_s": 0.239}}, "by_band_in_r²SCAN_for_equal_paths": {"about": "The bands near the Fermi level, upwards in energy, but for those with next to no part. Two that a screw axis sticks together on a face of the zone count as one.", "bands": [{"percent_of_the_conductivity": 6.4, "part_of_the_mean_Hall_coefficient_1e-10_m3_C": 1.2}, {"percent_of_the_conductivity": 24.5, "part_of_the_mean_Hall_coefficient_1e-10_m3_C": 2.39}, {"percent_of_the_conductivity": 37.3, "part_of_the_mean_Hall_coefficient_1e-10_m3_C": -0.966}, {"percent_of_the_conductivity": 26.3, "part_of_the_mean_Hall_coefficient_1e-10_m3_C": -1.82}, {"percent_of_the_conductivity": 5.5, "part_of_the_mean_Hall_coefficient_1e-10_m3_C": -1.2}]}, "magnetoresistance": {"about": "The rise of the resistivity in a field, in % and to no finer than 0.001, for equal paths. It depends only on the field times the path. A mean is over fields and currents along x, y and z. These values have no lab check.", "transverse_mean": {"r²SCAN": {"100 T nm": 2.9, "1000 T nm": 64.0}, "PBEsol": {"100 T nm": 3.1, "1000 T nm": 66.0}, "LAK": {"100 T nm": 2.6, "1000 T nm": 61.0}, "HSE06": {"100 T nm": 3.2, "1000 T nm": 70.0}, "r²SCAN with spin–orbit coupling": {"100 T nm": 2.7, "1000 T nm": 63.0}}, "longitudinal_mean": {"r²SCAN": {"100 T nm": 1.5, "1000 T nm": 25.0}, "PBEsol": {"100 T nm": 1.7, "1000 T nm": 27.0}, "LAK": {"100 T nm": 1.2, "1000 T nm": 22.0}, "HSE06": {"100 T nm": 1.7, "1000 T nm": 26.0}, "r²SCAN with spin–orbit coupling": {"100 T nm": 1.4, "1000 T nm": 24.0}}, "in_r²SCAN_at_100_T_nm": {"field along x": {"current along x": 2.2, "current along y": 2.7, "current along z": 1.7}, "field along y": {"current along x": 5.2, "current along y": 1.3, "current along z": 1.6}, "field along z": {"current along x": 3.9, "current along y": 1.9, "current along z": 0.92}}}, "Fermi_surface": {"r²SCAN": {"rho_lambda_1e-16_ohm_m2": {"xx": 24.3, "xz": -0.459, "yy": 16.5, "zx": -0.459, "zz": 13.1, "mean": 16.8}, "mean_speed_1e5_m_s": 3.35, "ballistic_conductance_1e15_S_m2": {"(001)": 0.522, "(100)": 0.423, "(010)": 0.443, "(110)": 0.435, "(101)": 0.503, "(011)": 0.495, "(111)": 0.488}}, "PBEsol": {"rho_lambda_1e-16_ohm_m2": {"xx": 23.1, "xz": -0.407, "yy": 15.9, "zx": -0.407, "zz": 12.8, "mean": 16.3}, "mean_speed_1e5_m_s": 3.24, "ballistic_conductance_1e15_S_m2": {"(001)": 0.535, "(100)": 0.437, "(010)": 0.459, "(110)": 0.451, "(101)": 0.516, "(011)": 0.511, "(111)": 0.502}}, "LAK": {"rho_lambda_1e-16_ohm_m2": {"xx": 26.3, "xz": -0.508, "yy": 17.0, "zx": -0.508, "zz": 13.3, "mean": 17.5}, "mean_speed_1e5_m_s": 3.28, "ballistic_conductance_1e15_S_m2": {"(001)": 0.51, "(100)": 0.407, "(010)": 0.43, "(110)": 0.42, "(101)": 0.489, "(011)": 0.482, "(111)": 0.474}}, "HSE06": {"rho_lambda_1e-16_ohm_m2": {"xx": 21.6, "xz": -0.536, "yy": 17.1, "zx": -0.536, "zz": 13.6, "mean": 16.8}, "mean_speed_1e5_m_s": 4.56, "ballistic_conductance_1e15_S_m2": {"(001)": 0.508, "(100)": 0.435, "(010)": 0.431, "(110)": 0.437, "(101)": 0.496, "(011)": 0.487, "(111)": 0.483}}, "r²SCAN with spin–orbit coupling": {"rho_lambda_1e-16_ohm_m2": {"xx": 25.0, "xz": -0.523, "yy": 16.6, "zx": -0.523, "zz": 13.1, "mean": 17.0}, "mean_speed_1e5_m_s": 3.3, "ballistic_conductance_1e15_S_m2": {"(001)": 0.52, "(100)": 0.419, "(010)": 0.441, "(110)": 0.432, "(101)": 0.501, "(011)": 0.493, "(111)": 0.486}}}, "at_0_K": {"Hall_coefficient_1e-10_m3_C": {"r²SCAN": {"equal_mean_free_paths": {"xx": -1.43, "xz": -0.022, "yy": -1.43, "zx": -0.101, "zz": 0.466, "mean": -0.797}, "equal_relaxation_times": {"xx": -0.365, "xz": -0.089, "yy": -0.412, "zx": -0.169, "zz": 0.324, "mean": -0.151}}}, "largest_change_of_a_component_with_finer_meshes_and_sheets_in_r²SCAN": {"equal_mean_free_paths": {"1e-10_m3_C": 0.016, "percent_of_the_largest_component": 1.1}, "equal_relaxation_times": {"1e-10_m3_C": 0.009, "percent_of_the_largest_component": 2.3}}}, "copper_calculated_likewise": {"Hall_coefficient_at_295_K_1e-10_m3_C": {"with_the_phonons'_scattering": {"r²SCAN": -0.399, "PBEsol": -0.389, "RPBE": -0.477}, "equal_mean_free_paths": {"r²SCAN": -0.357, "PBEsol": -0.358, "LAK": -0.35, "HSE06": -0.375}, "equal_relaxation_times": {"r²SCAN": -0.452, "PBEsol": -0.453, "LAK": -0.444, "HSE06": -0.472}}, "transverse_magnetoresistance_at_100_T_nm_percent": {"r²SCAN": 0.027, "PBEsol": 0.027, "LAK": 0.027, "HSE06": 0.028}}, "structure_in_r²SCAN": {"conventional_cell": {"lengths_A": [9.8384, 7.8099, 8.3919], "angles_deg": [90.0, 125.37, 90.0]}, "primitive_vectors_A": [[4.9192, -3.905, 0.0], [4.9192, 3.905, 0.0], [-4.8583, 0.0, 6.8426]], "fractional_sites": [["Ni", 0.0, 0.0, 0.0], ["Ni", 0.0, 0.5, 0.5], ["Ni", 0.5, 0.0, 0.5], ["Ni", 0.7398, 0.2602, 0.5], ["Ni", 0.2602, 0.7398, 0.5], ["Ni", 0.2585, 0.2585, 0.0134], ["Ni", 0.7415, 0.7415, 0.9866], ["Ni", 0.4465, 0.4465, 0.6787], ["Ni", 0.5535, 0.5535, 0.3213], ["Ni", 0.9345, 0.4565, 0.1616], ["Ni", 0.5435, 0.0655, 0.8384], ["Ni", 0.0655, 0.5435, 0.8384], ["Ni", 0.4565, 0.9345, 0.1616], ["Ga", 0.5, 0.5, 0.0], ["Ga", 0.1697, 0.1697, 0.6156], ["Ga", 0.8303, 0.8303, 0.3844], ["Ga", 0.293, 0.293, 0.3336], ["Ga", 0.707, 0.707, 0.6664], ["Ga", 0.8283, 0.2531, 0.8105], ["Ga", 0.7469, 0.1717, 0.1895], ["Ga", 0.1717, 0.7469, 0.1895], ["Ga", 0.2531, 0.8283, 0.8105]]}, "notes_on_the_results": {"doubts": ["In HSE06 the program warned of a possible lower state, with a gap or unpaired spins, though true metals can get that warning too. None was searched for.", "In r²SCAN its bands' parts of the mean Hall coefficient for equal paths nearly cancel, so unequal scattering could change even its sign.", "In LAK the Hall tensor's terms change sharply with energy, which our row of energies may not resolve, so at 295 K it may be 10% off or more."]}, "run_times": ["r²SCAN relaxation of the crystal, with a search for lower electronic states, in our DFT code (22 atoms): 552 s on 32 vCPUs (AMD EPYC).", "r²SCAN Fermi sheets at 295 K, with their orbits in a magnetic field, in our DFT code, in which at least one calculation stopped for want of memory: 368 s on 16 vCPUs (AMD EPYC).", "r²SCAN Fermi sheets at 295 K, with their orbits in a magnetic field, in our DFT code (22 atoms): 416 s on 16 vCPUs (AMD EPYC 9755).", "r²SCAN Fermi sheets at 0 K, with their orbits in a magnetic field, in our DFT code, 2 runs (22 atoms): 276 to 359 s each on 16 vCPUs (AMD EPYC, Intel Xeon).", "PBEsol Fermi sheets at 295 K, with their orbits in a magnetic field, in our DFT code, in which at least one calculation stopped for want of memory: 742 s on 16 vCPUs (AMD EPYC 9755).", "PBEsol Fermi sheets at 295 K, with their orbits in a magnetic field, in our DFT code (22 atoms): 170 s on 16 vCPUs (AMD EPYC).", "LAK Fermi sheets at 295 K, with their orbits in a magnetic field, in our DFT code, in which at least one calculation stopped for want of memory: 573 s on 16 vCPUs (Intel Xeon).", "LAK Fermi sheets at 295 K, with their orbits in a magnetic field, in our DFT code (22 atoms): 131 s on 16 vCPUs (AMD EPYC).", "HSE06 Fermi sheets at 295 K, with their orbits in a magnetic field, in our DFT code, in which at least one calculation stopped for want of memory: 747 s on 16 vCPUs (AMD EPYC).", "HSE06 Fermi sheets at 295 K, with their orbits in a magnetic field, in our DFT code (22 atoms): 335 s on 16 vCPUs (Intel Xeon).", "r²SCAN with spin–orbit coupling Fermi sheets at 295 K, with their orbits in a magnetic field, in our DFT code, in which at least one calculation stopped for want of memory, 2 runs: 275 to 859 s each on 16 vCPUs (AMD EPYC, Intel Xeon).", "r²SCAN with spin–orbit coupling Fermi sheets at 295 K, with their orbits in a magnetic field, in our DFT code (22 atoms): 214 s on 32 vCPUs (AMD EPYC).", "r²SCAN Fermi sheets at 295 K, for the sum over their triangles, in our DFT code (22 atoms): 1,649 s on 16 vCPUs (Intel Xeon).", "PBEsol Fermi sheets at 295 K, for the sum over their triangles, in our DFT code (22 atoms): 1,709 s on 16 vCPUs (Intel Xeon).", "LAK Fermi sheets at 295 K, for the sum over their triangles, in our DFT code (22 atoms): 1,427 s on 16 vCPUs (Intel Xeon).", "HSE06 Fermi sheets at 295 K, for the sum over their triangles, in our DFT code (22 atoms): 2,303 s on 16 vCPUs (AMD EPYC).", "r²SCAN with spin–orbit coupling Fermi sheets at 295 K, for the sum over their triangles, in our DFT code, in which at least one calculation stopped for want of memory: 379 s on 16 vCPUs (Intel Xeon 6975P-C).", "r²SCAN with spin–orbit coupling Fermi sheets at 295 K, for the sum over their triangles, in our DFT code, in which at least one calculation stopped for want of memory (22 atoms): 706 s on 32 vCPUs (Intel Xeon).", "r²SCAN with spin–orbit coupling Fermi sheets at 295 K, for the sum over their triangles, in our DFT code (22 atoms): 1,808 s on 32 vCPUs (AMD EPYC)."]}